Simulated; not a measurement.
{"formula": "TiRh3", "space_group": "Pm-3m", "property": "relaxed structure and ground state", "method": {"name": "optB86b-vdW", "program": "VASP 6.6.1", "in_general": "The crystal is relaxed with density functional theory in VASP, a plane-wave PAW code, using optB86b-vdW, a nonlocal van der Waals functional, with spin. DFT starts from a learned potential's guess (PET-MAD or PET-OMat) where that lies near the starting structure, and from the starting structure too where the guess goes far. A few collinear magnetic orders are tried wherever a moment survives, and the relaxation keeps the starting symmetry unless such an order lowers it. All this is at 0 K, for perfectly ordered crystals, without zero-point energy, spin–orbit coupling or a Hubbard U. VASP gives the energies, forces and stresses, and our own optimiser moves the atoms and the cell, with the stress corrected for the finite cutoff."}, "structure": {"cell": {"a": 3.822}, "sites": [["Ti", "1a", 0, 0, 0], ["Rh", "3c", 0, 0.5, 0.5]], "relaxed_in": "optB86b-vdW", "starting_structure": "a measured one from the Crystallography Open Database", "before_relaxation": {"space_group": "Pm-3m", "cell": {"a": 3.822}, "sites": [["Ti", "1a", 0, 0, 0], ["Rh", "3c", 0, 0.5, 0.5]]}}, "values": {"volume_Å3_per_atom": 13.96, "density_g_per_cm3": 10.6, "formation_energy_eV_per_atom": -0.639, "band_gap_eV": 0.0, "magnetic_order": "none"}, "measured": ["Measured at an unlisted temperature: a = 3.822 Å (Transactions of the American Institute of Mining, Metallurgical and Petroleum Engineers 215, 976, 1959; COD 1537861). The relaxed volume is the same."], "notes_on_the_results": {"notes": ["Relaxed TiRh₃: space group Pm-3m, 4 atoms in the primitive cell, 13.96 Å³ per atom, 10.60 g/cm³", "Neighbours: Ti has 12 Rh at 2.70 Å [cuboctahedron]. Rh has 4 Ti at 2.70 Å and 8 Rh at 2.70 Å [cuboctahedron]. The shortest Ti–Ti distance is 3.82 Å.", "Formation energy: −0.639 eV per atom, from ω-Ti (space group P6/mmm; optB86b-vdW puts this form 11 meV per atom lower than hcp Ti) and fcc Rh (space group Fm-3m).", "Magnetism: no moments. No lower state came from starting with parallel or opposed spins.", "Band gap (optB86b-vdW): none, so it is a metal. The density of states at the Fermi level, averaged over about 0.1 eV, is 0.89 per eV per atom."]}, "run_times": {"this_calculation": ["VASP, optB86b-vdW single point, 9 runs (light settings): from 17 s (4 atoms, 5×5×5 k-mesh, spin-polarised) to 2.0 min (8 atoms, 6×6×6 k-mesh, spin-polarised) on 16 vCPUs, summing to 6.8 min.", "The learned potential PET-OMat, finite-difference Hessian to precondition DFT's relaxation, 2 runs (4 atoms): 6 to 7 s each on 4 vCPUs (Intel Xeon).", "VASP, optB86b-vdW relaxation, 2 runs (4 atoms, 3 steps): 43 s (500 k-points) and 1.8 min (2,048 k-points) on 16 vCPUs (AMD EPYC).", "VASP, optB86b-vdW single point with band energies (4 atoms, 864 k-points, bands at 85 k-points): 58 s on 16 vCPUs (Intel Xeon).", "Together these used 2.8 vCPU-hours."]}}